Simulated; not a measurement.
{"formula": "BaNiIrZn", "space_group": "R3m", "property": "Mössbauer parameters", "of": {"nucleus": "193Ir"}, "method": {"name": "r²SCAN", "program": "dft", "known_error": "These runs use's own PAW data, which differ from the ground state's."}, "notes": ["Spin–orbit coupling is left out, which can move the gradients at and beside Ir. In our tests it moved some heavy elements' by next to nothing, and Bi's in Bi₂Se₃ by over half."], "structure": {"cell": {"a": 4.278, "c": 16.535}, "sites": [["Ba", "3a", 0, 0, 0], ["Ni", "3a", 0, 0, 0.1846], ["Ir", "3a", 0, 0, 0.5048], ["Zn", "3a", 0, 0, 0.8133]], "relaxed_in": "r²SCAN", "starting_structure": "a calculated one from the Alexandria database"}, "values": {"sites": {"Ir": {"isomer_shift_mm_per_s": 0.87, "quadrupole_splitting_mm_per_s": 1.94, "Vzz_1e21_V_per_m2": 12.6, "asymmetry": 0, "Vzz_axis": "along c"}}}, "ground_state": {"method": "r²SCAN", "program": "dft", "energy_above_hull_meV_per_atom": 49, "magnetic_order": "none"}, "notes_on_the_results": {"notes": ["The parameters are for atoms at rest. Velocities are for the γ ray of 73 keV. The splitting has the sign of eQVzz, for the ground level's tabulated quadrupole moment Q of +751 mb (Stone, IAEA, INDC(NDS)-0833, 2021).", "By Löwdin's projections in the DFT code, Ir's d orbitals hold 8.36 electrons, and dxy + dx²−y² − (dxz + dyz)/2 − dz² is −0.31, with z along the axis of Vzz. These counts move charge from anions to cations, so they compare only between sites with like neighbours, and to about 0.03 electron. A positive imbalance makes Vzz more positive, but uneven p orbitals, which aren't counted, often outweigh it.", "The isomer shift is against Ir metal, from the density at the nucleus by a straight line that is fitted to the measured shifts of 7 sites. So few sites make the known error itself unsure, and five of them are complex ions, which we calculated in salts of our own choice."]}, "run_times": {"this_property": ["r²SCAN single point with electric field gradients (4 atoms, 12,544 k-points): 3.8 min on 4 vCPUs (Intel Xeon).", "r²SCAN single point with electric field gradients on a coarser k-mesh as a check (4 atoms, 5,324 k-points): 96 s on 4 vCPUs (Intel Xeon).", "r²SCAN single point (4 atoms, 2,560 k-points): 47 s on 4 vCPUs (AMD EPYC).", "Together these used 25 vCPU-minutes."]}}